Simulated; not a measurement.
{"formula": "MgCo6P4", "space_group": "P-6m2", "property": "surface energy and work function", "of": {"face": "(1 0 -1 0)", "terminations": ["half a plane of Mg, with 2 Co at 1.12 Å beneath it as cut", "half a plane of Mg, with Co at 0.40 Å beneath it as cut"]}, "method": {"name": "r²SCAN on a slab", "program": "dft", "known_error": "In our r²SCAN tests on four faces of Fe and Ni, work functions were 0.25 to 1.0 eV too low, and Fe's mean surface energy matched measurement; other magnets' are untested."}, "notes": ["Those differ slightly, which adds to the error of any difference between the runs, and can by itself fail a check.", "The slab was started in the crystal's magnetic order, and no other was tried at the face.", "The surface stress is rough: in our test on one face of a metal, it went from 0.8 to 1.9 N/m with the mesh and the thickness.", "The moments are sizes, for each element's outermost atoms, however deep those lie. Each is within a sphere whose radius is about 0.4 of its atom's shortest bond, so a change in that bond at the face changes the value by that alone.", "The cut leaves half of one plane on each side, and a face that ends in a whole plane can have very different values.", "The slab's two sides differ, so its energy and stress are their means, and any pair of numbers is in the order of the terminations.", "The slab is bare and stoichiometric. A learned potential (PET-OMat) chose its cut and starting positions, from which r²SCAN relaxed it, with its middle held. A reconstruction may have been missed, and no other thickness was tried."], "caution": "The crystal's structure or ground state is in some doubt; see the notes after the results.", "structure": {"cell": {"a": 6.501, "c": 3.355}, "sites": [["Mg", "1a", 0, 0, 0], ["Co", "3j", 0.5353, 0.4647, 0], ["Co", "3k", 0.1995, 0.8005, 0.5], ["P", "1c", "1/3", "2/3", 0], ["P", "3k", 0.8148, 0.1852, 0.5]], "relaxed_in": "r²SCAN", "starting_structure": "a measured one from the Crystallography Open Database", "slab": {"atoms": 44, "thickness_A": 11.3, "surface_cell": {"a": 6.71, "b": 7.32, "gamma": 62.7}}}, "values": {"mean_surface_energy_J_per_m2": 2.04, "work_function_eV": [3.78, 3.68], "mean_tensile_surface_stress_averaged_over_directions_N_per_m": 1.6, "outer_atoms_move_out_from_slab_middle_A": [{"Mg": -0.07}, {"Mg": -0.24}], "moment_within_spheres_of_topmost_atoms_μB": [{"Co": 0.93}, {"Co": 0.04}], "their_moment_within_spheres_in_the_crystal_μB": [{"Co": 0.27}, {"Co": 0.49}]}, "ground_state": {"method": "r²SCAN", "program": "dft", "energy_above_hull_meV_per_atom": 0, "magnetic_order": "ferromagnetic", "kind_of_order_is_decided_in_this_method": false}, "notes_on_the_results": {"notes": ["The cut breaks 18.3 Co–Co (2.61 Å), 13.8 Co–P (2.17 to 2.27 Å), 13.8 Mg–Co (2.80 Å) and 13.8 Mg–P (2.68 Å) bonds per nm², for the two new faces together.", "Another cut of this face gives 2.03 J/m², as the mean of its two sides.", "The remaining notes are on the crystal's structure and ground state.", "The magnetic order is undecided, since the lowest states are too close to rank with confidence. DFT often gives a metal weak moments that the real one lacks, so this one's may not be real."]}, "run_times": {"this_property": ["The learned potential PET-OMat, first guess at the structure, which DFT may not use (11 atoms): 13 s on 4 vCPUs (Intel Xeon).", "The learned potential PET-OMat, screening and relaxations of candidate slabs, 3 runs (at most 96 atoms): from 46 s (1 face) to 3.5 min (10 faces) on 16 vCPUs (AMD EPYC), summing to 5.7 min.", "r²SCAN relaxation in a fixed cell, 2 runs (spin-polarised, cell with vacuum): 17 min (22 atoms, 66 k-points, 5 steps) and 67 min (55 atoms, 36 k-points, 4 steps) on 16 vCPUs (AMD EPYC).", "r²SCAN single point, 2 runs (spin-polarised, cell with vacuum): 55 s (22 atoms, 153 k-points) and 9.4 min (55 atoms, 81 k-points) on 16 vCPUs (AMD EPYC).", "r²SCAN single point (11 atoms, 2,511 k-points, spin-polarised): 8 s on one H100 GPU.", "r²SCAN relaxation in a fixed cell, with its SCF unconverged (22 atoms, 66 k-points, spin-polarised, cell with vacuum, 1 step): 7.5 min on 16 vCPUs (AMD EPYC).", "r²SCAN single point (11 atoms, 1,836 k-points, spin-polarised): 32 min on 4 vCPUs (Intel Xeon Platinum 8375C).", "r²SCAN relaxation in a fixed cell, 2 runs (44 atoms, 36 k-points, spin-polarised, cell with vacuum, 6 steps): 3.1 to 3.2 min each on 16 vCPUs (AMD EPYC).", "r²SCAN single point, 4 runs (spin-polarised): from 26 s (11 atoms, 1,620 k-points) to 3.4 min (44 atoms, 81 k-points, cell with vacuum) on 16 vCPUs (AMD EPYC), summing to 7.8 min.", "Together these used 34 vCPU-hours and 8 s of an H100.", "These runs were for 4 cuts of its faces together."]}}